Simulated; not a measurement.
{"formula": "RbPu2O6", "space_group": "P-1", "property": "magnetic ground state among collinear orders", "method": {"name": "r²SCAN", "program": "dft", "known_error": "On compounds of Ce, Yb and the actinides in our tests, it told rightly whether a magnet has a net moment or is an antiferromagnet in 29 of 41, and gave moments to 30 of 43 that have no magnetic order."}, "notes": ["The moments are spins alone, and a site's is that within a sphere whose radius is about 0.4 of its atom's shortest bond.", "A label such as Pu4 counts that element's sites, in the structure's order.", "A partly filled 5f shell has several states in r²SCAN, and a calculation can end in one that is up to 0.1 eV per atom above the lowest, with another gap and another ranking of the magnetic orders. An order of the 5f electrons can distort a crystal far more here than it really does: in our tests it strained a cubic one by 3.5%.", "The moments on plutonium are the spins alone, without the orbital moment, which opposes the spin and is usually as large or larger. The real moments on plutonium, and their order, may be quite different, or they may vanish.", "r²SCAN puts the filled 5f levels of plutonium too high and the empty ones too low, so the real gap may be much wider than r²SCAN's, as it was by 1.5 to 2 eV in our tests of three dioxides."], "caution": "Some of these results are doubtful; see the notes after them.", "structure": {"cell": {"a": 7.869, "b": 7.879, "c": 7.894, "alpha": 90.12, "beta": 119.76, "gamma": 119.81}, "sites": [["Rb", "2i", 0.1888, 0.5246, 0.3428], ["Pu", "1a", 0, 0, 0], ["Pu", "1b", 0, 0, 0.5], ["Pu", "1d", 0.5, 0, 0], ["Pu", "1e", 0.5, 0.5, 0], ["O", "2i", 0.1319, 0.0792, 0.3354], ["O", "2i", 0.2022, 0.9142, 0.0532], ["O", "2i", 0.2074, 0.2915, 0.6612], ["O", "2i", 0.2773, 0.927, 0.7155], ["O", "2i", 0.2942, 0.3393, 0.0872], ["O", "2i", 0.3665, 0.6683, 0.9463]], "relaxed_in": "r²SCAN", "starting_structure": "a calculated one from the Alexandria database"}, "values": {"magnetic_order": "ferromagnetic", "kind_of_order_is_decided_in_this_method": true, "net_moment_μB_per_formula_unit": 5.0, "magnetisation_T": 0.33, "site_moments_μB": {"Pu4": 2.02, "Pu3": 2.52, "Pu1": 2.55, "Pu2": 1.97, "O6": -0.12, "O2": -0.15, "O1": -0.11, "O3": -0.1, "O4": -0.14, "O5": -0.11}, "list_of_orders": [{"order": "parallel spins", "energy_meV_per_magnetic_atom": 0}, {"order": "spins opposed in half of the Pu1–Pu3 pairs at 3.93 Å, none of the Pu3–Pu4 pairs at 3.94 Å and none of the Pu1–Pu2 pairs at 3.95 Å", "energy_meV_per_magnetic_atom": 9.5}, {"order": "spins opposed in none of the Pu1–Pu3 pairs at 3.93 Å, none of the Pu3–Pu4 pairs at 3.94 Å and half of the Pu1–Pu2 pairs at 3.95 Å", "energy_meV_per_magnetic_atom": 9.7}, {"order": "spins opposed in all of the Pu1–Pu3 pairs at 3.93 Å, none of the Pu3–Pu4 pairs at 3.94 Å and none of the Pu1–Pu2 pairs at 3.95 Å", "energy_meV_per_magnetic_atom": 18.9}]}, "ground_state": {"method": "r²SCAN", "program": "dft", "energy_above_hull_meV_per_atom": null}, "notes_on_the_results": {"notes": ["By their coarse meshes of k-points, the list's energies can be several meV off.", "The crystal's relaxation began in space group Fd-3m with 18 atoms in the primitive cell, and didn't keep that symmetry.", "This is the lowest state found from 34 collinear starts. The list's distances and energies, per Pu, are from rougher runs with fewer k-points, on the structure relaxed from parallel spins. With the two compared states relaxed and with the full k-points, the best other state (spins opposed in none of the Pu1–Pu3 pairs at 3.93 Å, none of Pu3–Pu4 at 3.94 Å and half of Pu1–Pu2 at 3.95 Å) lies 9.2 meV per Pu higher. The list leaves out further states, from +12.5 up.", "The crystal's relaxation moved far from the starting structure.", "The f electrons can settle in several states here, and a plain start needn't reach the lowest. So after a first relaxation and search of the magnetic orders, the DFT code searched for it, on coarse settings and with no symmetry imposed. The r²SCAN structure and order were then found again, starting from that search's orbitals. A lower state may still exist, as in a larger cell. The starts and orders that this record tells of are the second search's. Each search of the orbitals was also tried with a negligible U, of 10⁻⁶ eV, which can change where it ends. The crystal isn't compared with competing phases, since their orbitals weren't searched in that way. The ground state wasn't run with spin–orbit coupling, since such a run can't be started from chosen orbitals here."]}}